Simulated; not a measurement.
{"formula": "Co3IrTe8", "space_group": "C2/m", "property": "Mössbauer parameters", "of": {"nucleus": "193Ir"}, "method": {"name": "r²SCAN+rVV10", "program": "dft", "known_error": "These runs use's own PAW data, which differ from the ground state's."}, "notes": ["Spin–orbit coupling is left out, which can move the gradients at and beside Ir and Te. In our tests it moved some heavy elements' by next to nothing, and Bi's in Bi₂Se₃ by over half."], "values": {"sites": {"Ir": {"isomer_shift_mm_per_s": -0.36, "quadrupole_splitting_mm_per_s": 0.43, "Vzz_1e21_V_per_m2": 2.76, "asymmetry": 0.11, "Vzz_axis": "along a"}}}, "structure": {"cell": {"a": 11.052, "b": 7.592, "c": 8.595, "beta": 130.01}, "sites": [["Co", "2a", 0, 0, 0], ["Co", "4f", 0.25, 0.25, 0.5], ["Ir", "2b", 0, 0.5, 0], ["Te", "4i", 0.0486, 0, 0.3326], ["Te", "4i", 0.4491, 0, 0.6564], ["Te", "8j", 0.2083, 0.242, 0.172]], "relaxed_in": "r²SCAN+rVV10", "starting_structure": "a calculated one from the Alexandria database"}, "ground_state": {"method": "r²SCAN+rVV10", "program": "dft", "energy_above_hull_meV_per_atom": 34, "magnetic_order": "none"}, "notes_on_the_results": {"notes": ["The parameters are for atoms at rest. Velocities are for the γ ray of 73 keV. The splitting has the sign of eQVzz, for the ground level's tabulated quadrupole moment Q of +751 mb (Stone, IAEA, INDC(NDS)-0833, 2021).", "At Ir, a coarser mesh of k-points changes the quadrupole splitting by 0.04 mm/s.", "By Löwdin's projections in the DFT code, Ir's d orbitals hold 8.15 electrons, and dxy + dx²−y² − (dxz + dyz)/2 − dz² is 0.00, with z along the axis of Vzz. These counts move charge from anions to cations, so they compare only between sites with like neighbours, and to about 0.03 electron. A positive imbalance makes Vzz more positive, but uneven p orbitals, which aren't counted, often outweigh it.", "The isomer shift is against Ir metal, from the density at the nucleus by a straight line that is fitted to the measured shifts of 7 sites. So few sites make the known error itself unsure, and five of them are complex ions, which we calculated in salts of our own choice."]}, "run_times": {"this_property": ["r²SCAN+rVV10 single point with electric field gradients (12 atoms, 672 k-points): 33 s on 16 vCPUs (Intel Xeon).", "r²SCAN+rVV10 single point with electric field gradients on a coarser k-mesh as a check (12 atoms, 336 k-points): 95 s on 4 vCPUs (Intel Xeon).", "r²SCAN+rVV10 single point (12 atoms, 336 k-points): 42 s on 16 vCPUs (AMD EPYC).", "Together these used 26 vCPU-minutes."]}}